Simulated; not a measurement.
{"formula": "K2MgCuH5", "space_group": "Cmc2_1", "property": "refractive index and optical absorption", "method": {"name": "r²SCAN by independent particles, moved to HSE06's gap, without excitons, local fields, phonons or spin–orbit coupling", "program": "dft", "known_error": "In our tests on 54 crystals with direct gaps over 1.2 eV, it missed the refractive index measured below the gap by 3% on average, while Abbe numbers were about a quarter too high, and absorption near the edge was often only half the measured."}, "notes": ["The onsets share the error of HSE06's gap. In our tests on 80 compounds of Cu or Ag, HSE06 missed the measured gap by 0.35 eV on average, and was usually too narrow.", "Coordinates of k are in the reciprocal axes of the conventional cell.", "The remaining notes are on the crystal's structure and ground state.", "The gap in r²SCAN is typically 20 to 30% too narrow, by our tests."], "caution": "Some of these results are doubtful; see the notes after them.", "structure": {"cell": {"a": 3.186, "b": 14.588, "c": 11.257}, "sites": [["K", "4a", 0, 0.1048, 0], ["K", "4a", 0, 0.1342, 0.3323], ["Mg", "4a", 0, 0.1888, 0.6375], ["Cu", "4a", 0, 0.4355, 0.2471], ["H", "4a", 0, 0.0479, 0.6737], ["H", "4a", 0, 0.3058, 0.0215], ["H", "4a", 0, 0.3152, 0.6581], ["H", "4a", 0, 0.3243, 0.2619], ["H", "4a", 0, 0.4965, 0.3646]], "relaxed_in": "r²SCAN", "starting_structure": "a calculated one from the Alexandria database"}, "values": {"refractive_index_at_long_wavelengths": 1.84, "electronic_permittivity": 3.4, "refractive_index_at_589_nm": 1.92, "refractive_index_at_589_nm_by_polarisation": {"along a": 2.05, "along b": 1.86, "along c": 1.85}, "birefringence_at_long_wavelengths": 0.149, "birefringence_at_589_nm": 0.199, "abbe_number": 14, "onset_of_direct_absorption_at_1_per_μm_eV": 3.82, "onset_above_band_gap_eV": 0.35, "onset_of_direct_absorption_at_10_per_μm_eV": 3.9, "direct_absorption_at_589_nm_per_μm": 0, "efficiency_of_an_ideal_solar_cell_0.5_μm_thick_by_direct_absorption_percent": 0.2}, "ground_state": {"method": "r²SCAN", "program": "dft", "energy_above_hull_meV_per_atom": 74, "magnetic_order": "none"}, "notes_on_the_results": {"notes": ["Every transition is moved up by 1.06 eV, which makes the least direct gap 3.80 eV, as in HSE06. The band gap in HSE06 is 3.47 eV, and without phonons nothing is absorbed between the two.", "The transition across r²SCAN's least direct gap, at a point near k = (0.37, 0.2, 0.01), is weak: its Kane energy 2|p|²/m is 0.34 eV, as a mean over polarisations (0.94 along a, 0.06 along b and 0.00 along c). The first transition at that point whose mean Kane energy is 1 eV or more lies 0.11 eV higher. But absorption is strong just above that gap, so the transition across the least direct gap doesn't describe the edge.", "Some polarisation reaches 1 per μm at 3.80 eV, and at 3.98 eV all of them do, a spread of 0.18 eV. By axis, it is first reached at 3.80 eV along a, 3.92 eV along b and 3.98 eV along c.", "Up to 11 eV, the mean ε₂, smoothed by 0.1 eV, has peaks of 3.0 at 4.2 eV, 4.0 at 5.3 eV, 3.5 at 7.0 eV and 4.1 at 8.0 eV.", "Spin–orbit coupling, which is left out, narrows the band gap by 0.05 eV, and may move the onsets by as much."]}, "run_times": {"this_property": ["HSE06 single point with band energies (18 atoms, 40 k-points, bands at 5 k-points): 40 s on 16 vCPUs (Intel Xeon).", "r²SCAN single point with independent-particle optics (18 atoms, 80 k-points, 40-point k-mesh for the optics, 108 bands, k·p interpolation between the k-points): 2.0 min on 4 vCPUs (Intel Xeon).", "r²SCAN single point with independent-particle optics (18 atoms, 80 k-points, 1 k-point for the optics, 29 empty bands): 47 s on 4 vCPUs (Intel Xeon).", "Together these used 22 vCPU-minutes."]}}